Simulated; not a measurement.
{"material": "C2/m Al₂O₃(100) on P4₂/mnm RuO₂(101)", "what": "A dielectric film's permittivity, and the inverse capacitance of its ideal interface, calculated in r²SCAN+rVV10", "check_against_measurements": "The interface capacitance from this method failed its check against measurements, so it is only an ideal, abrupt interface's and shouldn't be taken for a real device's. On six measured capacitors it did worse than guessing, being about 60 m²/F too low for two of amorphous Al₂O₃, for which sapphire stood in, and from 7 too low to 9 too high for the others. The permittivities were far better than guessing, but also missed the bars that were set beforehand: the static one through a few crystals with soft modes, and the electronic one narrowly.", "cell": {"method": "Both lattices are from r²SCAN+rVV10 in VASP, and the electrode is strained to fit the film. This is the pair's smallest fit, whose faces needn't be those that would grow. The learned potential PET-MAD, with D3's dispersion, relaxed 32 placings and chose the endings and how the two lie. r²SCAN+rVV10 in our DFT code then relaxed the stack to 0.01 eV/Å, within any symmetry that it nearly had, and with the electrode's last 3 Å held where that potential left it. The DFT runs have no spin. It wasn't searched for unstable modes, and nothing tests whether the two would react.", "film": {"bulk_lattice_lengths_A": [11.754, 2.903, 5.61], "atoms": 120, "thickness_between_outer_atoms_A": 21.2, "plane_at_the_interface_before_relaxing": "3 Al and 6 O"}, "electrode": {"bulk_lattice_lengths_A": [4.469, 4.469, 3.11], "atoms": 48, "thickness_between_outer_atoms_A": 9.1, "plane_at_the_interface_before_relaxing": "4 O", "strain_in_the_plane": "+3.0% and −2.6%"}, "shortest_distance_across": "1.85 Å, from the electrode's O to the film's Al"}, "definitions": "The permittivity is along the film's normal. For a film of thickness t, 1/C per area is t/(ε ε₀) plus this one interface's inverse capacitance, and a capacitor's other interface adds its own. t counts from where the film would begin if all its atoms had the density of its middle, and each Å by which that plane is moved into the film adds 11.29/ε m²/F. A negative value only means that the film acts thinner than t. The added oxide thickness is the same quantity in Å of SiO₂. The electrode's imperfect screening is included. A small part of that, the Fermi level's rise within its bands, was worked out from its levels outside the program. Here t counts from 0.80 Å above the electrode's highest atom. Our DFT code's own output counts t from the input's dielectric_boundary, midway between the two sides, and lacks that small part, so it prints another value.", "with_relaxed_ions": {"method": "r²SCAN+rVV10, on 5×3 k-points with 0.15 eV of Gaussian smearing. A charged sheet over the film draws in 3×10¹² electrons per cm², and the values come from a straight line through the potential's change in the film. The ions relax in its field, at 0 K, with the film free along its normal and in shear but clamped in its plane. Constant forces cancel those that the first relaxation left.", "program": "Our DFT code (PAW, 500 eV)", "known_error": "The permittivity was a median of 4% from measurements at room temperature, on 39 crystals, but four of the five measured above 30 came out 18 to 110% too high. The inverse capacitance failed its check, and in trials on about 40 stacks a thicker film, a tighter relaxation or an electrode's finer k-mesh moved it by up to 0.8 m²/F, but for one that then fell into another structure.", "errors_from_the_lines_bend_and_any_leak_alone": {"permittivity": 0.03, "inverse_capacitance_m2_per_F": 0.06}, "static_permittivity": 8.12, "inverse_interface_capacitance_m2_per_F": 1.1, "added_oxide_thickness_A": 0.4}, "with_frozen_ions": {"method": "r²SCAN+rVV10, on 5×3 k-points with 0.15 eV of Gaussian smearing. A charged sheet over the film draws in 3×10¹² electrons per cm², and the values come from a straight line through the potential's change in the film. The ions are frozen.", "program": "Our DFT code (PAW, 500 eV)", "known_error": "The permittivity was 5% too high on average, against 36 measured crystals. This inverse capacitance wasn't compared with measurements. A k-mesh twice as fine moved it by up to 0.3 m²/F on ten electrodes. VASP repeated it within 0.5 on five of the six stacks that had a value in both codes.", "errors_from_the_lines_bend_and_any_leak_alone": {"permittivity": 0.02, "inverse_capacitance_m2_per_F": 0.2}, "electronic_permittivity": 3.02, "inverse_interface_capacitance_m2_per_F": 2.1, "added_oxide_thickness_A": 0.7}, "bulk_crystal": {"method": "The dielectric response of the film's bulk crystal in r²SCAN+rVV10, along the film's normal, at 0 K and in a fixed cell", "program": "our DFT code", "known_error": "Against measurements, the electronic value was 5% too high on average (41 crystals). The static one was a median of 5% off (43), but up to 60% too high where a mode is soft, and over three times too high in rutile.", "pressure_at_this_lattice_GPa": 0.7, "static_permittivity": 8.03, "electronic_permittivity": 3.01}, "structure": {"about": "As relaxed above. The first 120 atoms are the film's.", "cell_in_the_plane_A": [[0.0, 5.61], [-8.709, 0.0]], "symbols": "O O Al Al O O Al Al O O O O Al Al O O Al Al O O O O Al Al O O Al Al O O O O Al Al O O Al Al O O O O Al Al O O Al Al O O O O Al Al O O Al Al O O O O Al Al O O Al Al O O O O Al Al O O Al Al O O O O Al Al O O Al Al O O O O Al Al O O Al Al O O O O Al Al O O Al Al O O O O Al Al O O Al Al O O O O Ru Ru O O O O Ru Ru O O O O Ru Ru O O O O Ru Ru O O O O Ru Ru O O O O Ru Ru O O O O Ru Ru O O O O Ru Ru O O", "positions_A": "-4.37 1.12 37.78; -4.37 4.29 37.75; -5.82 5.51 37.52; -4.37 2.70 36.94; -5.82 2.68 35.93; -5.82 5.54 35.70; -4.37 5.50 34.73; -5.82 2.77 34.04; -4.37 3.94 33.96; -4.37 1.43 33.85; -5.82 2.61 32.09; -2.92 0.08 31.97; -4.37 1.27 31.92; -5.82 4.13 31.16; -4.37 4.09 30.17; -4.37 1.38 30.06; -5.82 1.33 29.08; -4.37 4.21 28.31; -5.82 5.39 28.27; -2.92 2.86 28.14; -4.37 4.04 26.38; -4.37 1.51 26.25; -5.82 2.69 26.21; -4.37 5.57 25.44; -5.82 5.51 24.46; -5.82 2.81 24.34; -4.36 2.77 23.36; -5.81 0.02 22.60; -4.37 1.21 22.55; -4.35 4.29 22.43; -5.78 5.46 20.67; -2.91 2.94 20.53; -4.35 4.12 20.47; -5.78 1.39 19.79; -4.36 1.42 18.72; -4.34 4.20 18.57; -2.92 4.20 17.51; -4.43 1.41 16.86; -2.84 2.65 16.59; -2.97 0.13 16.58; -1.46 1.12 37.78; -1.46 4.29 37.75; -2.92 5.51 37.52; -1.46 2.70 36.94; -2.92 2.68 35.93; -2.92 5.54 35.70; -1.46 5.50 34.73; -2.92 2.77 34.04; -1.46 3.94 33.96; -1.46 1.43 33.85; -2.92 2.61 32.09; -0.01 0.08 31.97; -1.46 1.27 31.92; -2.92 4.13 31.16; -1.46 4.09 30.17; -1.46 1.38 30.06; -2.92 1.33 29.08; -1.46 4.21 28.31; -2.92 5.39 28.27; -0.01 2.86 28.14; -1.46 4.04 26.38; -1.46 1.51 26.25; -2.92 2.69 26.21; -1.47 5.57 25.44; -2.92 5.52 24.46; -2.92 2.81 24.35; -1.47 2.77 23.36; -2.92 0.03 22.60; -1.47 1.21 22.55; -1.48 4.30 22.43; -2.92 5.48 20.65; -0.05 2.96 20.55; -1.48 4.14 20.47; -2.91 1.40 19.71; -1.48 1.31 18.72; -1.50 4.24 18.56; -8.70 4.15 17.66; -1.41 1.36 16.85; -8.67 2.55 16.97; -8.54 0.08 16.77; -7.27 1.12 37.78; -7.27 4.29 37.75; -8.72 5.51 37.52; -7.27 2.70 36.94; -8.72 2.68 35.93; -8.72 5.54 35.70; -7.27 5.50 34.73; -8.72 2.77 34.04; -7.27 3.94 33.96; -7.27 1.43 33.85; -8.72 2.61 32.09; -5.82 0.08 31.97; -7.27 1.27 31.92; -0.01 4.13 31.16; -7.27 4.09 30.17; -7.27 1.38 30.06; -0.01 1.33 29.08; -7.27 4.21 28.31; -0.01 5.39 28.27; -5.82 2.86 28.14; -7.27 4.04 26.38; -7.27 1.51 26.24; -0.01 2.69 26.21; -7.27 5.56 25.44; -0.01 5.52 24.46; -0.01 2.81 24.34; -7.27 2.76 23.36; -0.02 0.03 22.60; -7.27 1.20 22.54; -7.27 4.29 22.42; -0.04 5.46 20.68; -5.79 2.95 20.58; -7.27 4.10 20.51; -0.06 1.39 19.78; -7.27 1.37 18.91; -7.27 4.22 18.69; -5.84 4.25 17.66; -7.27 1.40 17.13; -6.00 2.72 16.76; -5.88 0.23 16.94; -7.35 1.33 6.00; -7.05 4.14 6.00; -6.23 2.62 6.74; -8.17 5.43 6.74; -0.47 3.78 7.48; -0.86 0.97 7.49; -7.45 5.26 8.50; -6.96 2.45 8.50; -6.10 0.82 9.25; -8.30 3.62 9.26; -0.42 2.00 10.07; -0.89 4.81 10.03; -7.43 3.47 11.05; -6.97 0.67 11.05; -6.14 4.65 11.86; -8.25 1.84 11.87; -0.41 0.21 12.59; -0.89 3.03 12.58; -7.39 1.67 13.70; -7.01 4.47 13.67; -5.93 2.90 14.41; -8.45 0.02 14.40; -0.68 4.14 14.96; -1.05 1.29 15.03; -3.00 1.33 6.00; -2.69 4.14 6.00; -1.88 2.62 6.74; -3.81 5.43 6.74; -4.83 3.78 7.48; -5.22 0.97 7.49; -3.09 5.26 8.50; -2.60 2.45 8.50; -1.73 0.83 9.25; -3.96 3.63 9.24; -4.81 2.01 10.02; -5.27 4.81 10.06; -3.07 3.46 11.00; -2.62 0.65 11.00; -1.75 4.65 11.78; -3.94 1.85 11.77; -4.81 0.24 12.59; -5.27 3.04 12.60; -3.00 1.67 13.43; -2.68 4.45 13.46; -1.79 2.87 14.29; -3.90 0.04 14.28; -4.76 4.19 15.04; -4.86 1.44 15.05"}, "run_times": ["structure search with the learned potential PET-MAD and D3 (168 atoms): 447 s on 16 vCPUs (AMD EPYC).", "r²SCAN+rVV10 relaxation of the stack in our DFT code (168 atoms): 404 s on 32 vCPUs (AMD EPYC).", "r²SCAN+rVV10 gating of the stack with frozen ions in our DFT code (168 atoms): 599 s on 16 vCPUs (AMD EPYC).", "r²SCAN+rVV10 gating of the stack with relaxed ions in our DFT code (168 atoms): 1,603 s on 32 vCPUs (AMD EPYC).", "r²SCAN+rVV10 dielectric response of the bulk crystal in our DFT code (10 atoms): 61 s on 16 vCPUs (AMD EPYC)."]}